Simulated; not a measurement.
{"formula": "CaWB3", "space_group": "P2_1/m", "property": "surface energy and work function", "of": {"face": "(0 0 1)", "terminations": ["B, with B at 0.45 Å beneath it as cut", "Ca, with W at 0.53 Å beneath it as cut"]}, "method": {"name": "r²SCAN on a slab", "program": "dft", "known_error": "In our r²SCAN tests, work functions were 0.2 eV too low on average and up to 0.7 (37 faces of 16 crystals), and five elements' mean surface energies within 21% of measurement; compounds' are untested."}, "notes": ["The surface stress is rough: in our test on one face of a metal, it went from 0.8 to 1.9 N/m with the mesh and the thickness.", "The slab's two sides differ, so its energy and stress are their means, and any pair of numbers is in the order of the terminations.", "The slab is bare and stoichiometric. A learned potential (PET-OMat) chose its cut and starting positions, from which r²SCAN relaxed it, with its middle held. A reconstruction may have been missed, and no other thickness was tried.", "The values leave out spin–orbit coupling."], "structure": {"cell": {"a": 5.491, "b": 3.09, "c": 6.927, "beta": 103.09}, "sites": [["Ca", "2e", 0.1682, 0.25, 0.2053], ["W", "2e", 0.3158, 0.25, 0.716], ["B", "2e", 0.5691, 0.25, 0.0331], ["B", "2e", 0.5887, 0.25, 0.5097], ["B", "2e", 0.9171, 0.25, 0.5099]], "relaxed_in": "r²SCAN", "starting_structure": "a guess, made by putting other elements into another crystal's structure, and relaxing or resizing it with learned potentials", "slab": {"atoms": 20, "thickness_A": 13.5, "surface_cell": {"a": 3.09, "b": 5.49, "gamma": 90.0}}}, "values": {"mean_surface_energy_J_per_m2": 2.15, "work_function_eV": [4.43, 3.38], "mean_tensile_surface_stress_averaged_over_directions_N_per_m": 0.0, "outer_atoms_move_out_from_slab_middle_A": [{"B": -0.05}, {"Ca": 0.16}]}, "ground_state": {"method": "r²SCAN", "program": "dft", "energy_above_hull_meV_per_atom": 0, "magnetic_order": "none"}, "notes_on_the_results": {"notes": ["The cut breaks 17.7 Ca–B (2.73 to 2.88 Å), 17.7 W–B (2.30 to 2.32 Å) and 11.8 Ca–Ca (3.39 Å) bonds per nm², besides 5.9 Ca–B (3.24 Å) contacts, for the two new faces together."]}, "run_times": {"this_property": ["The learned potential PET-OMat, first guess at the structure, which DFT may not use (10 atoms): 11 s on 4 vCPUs (AMD EPYC).", "The learned potential PET-OMat, screening and relaxations of candidate slabs, 3 runs (at most 112 atoms): from 43 s (1 face) to 5.0 min (15 faces) on 16 vCPUs, summing to 6.4 min.", "r²SCAN relaxation in a fixed cell, 4 runs (cell with vacuum, 6 steps): from 35 s (20 atoms, 84 k-points) to 1.9 min (60 atoms, 36 k-points) on 16 vCPUs (Intel Xeon), summing to 5.2 min.", "r²SCAN single point, 8 runs: from 9 s (10 atoms, 1,800 k-points) to 2.3 min (60 atoms, 72 k-points, cell with vacuum) on 16 vCPUs, summing to 6.5 min.", "Together these used 4.9 vCPU-hours.", "These runs were for 4 cuts of its faces together."]}}